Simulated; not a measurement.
{"formula": "La2Pt4SbAs3", "space_group": "P-4m2", "property": "orbital make-up of the electronic states", "method": {"name": "r²SCAN, with Löwdin's projections of the states", "program": "our DFT code", "known_error": "In our tests on 61 crystals, our DFT code and VASP agreed within 0.05 eV on a centre and 1 point on a share nine times in ten, but another choice of orbitals often changes a share by 10 to 60% of itself, and typically moves a centre by 0.1 eV, or by 0.3 for an early metal's d and 0.7 for a metal's p."}, "notes": ["Our DFT code projects the states on free atoms' orbitals, made orthogonal by Löwdin's method, and our own script averages over energy, so counts and shares are approximate.", "A shell's centre is the mean energy of the middle 80% of its filled states, over all its element's atoms, and its marks are the means around their 10% and 90% points. Its count includes its share of the bonds, so a formally empty shell has one too.", "Energies are from the Fermi level, and states are counted down to −12 eV, or −17 for La 5d, Sb 5s, Sb 5p, As 4s and As 4p. A shell may have gaps between its marks, so its centre is a mean and needn't be a level. Weight in a distant band can pull a mark far out, and the centre too.", "Densities of states are of both spins, and are converged to about 5%, except beside narrow peaks and in dips. Those at the Fermi level are averaged over about 0.1 eV, so beside a steep edge they take in its tail.", "The rest of the states lies in shells that aren't named, such as most elements' outer s, or in no orbital, as between the atoms. Most metals' empty p shells aren't projected on, so their neighbours' counts and shares take in part of that weight.", "The d shell of La is wide enough to take in part of the neighbours' states, so its weight in the filled states and at the Fermi level can be too high.", "The f shell of La is empty in the free atom, so its count is mixed in from other states, and its weight in the filled states and at the Fermi level depends much on the projection.", "These states are calculated without spin–orbit coupling, which would split Pt 5d and Sb 5p."], "values": {"filled_shells": {"La 5d": {"electrons_per_atom": 2.1, "centre_eV": -3.0, "lower_mark_eV": null, "upper_mark_eV": -0.5}, "La 4f": {"electrons_per_atom": 0.2, "centre_eV": -2.04, "lower_mark_eV": -5.2, "upper_mark_eV": -0.3}, "Pt 5d": {"electrons_per_atom": 8.9, "centre_eV": -3.81, "lower_mark_eV": -5.8, "upper_mark_eV": -1.6}, "Sb 5s": {"electrons_per_atom": 1.6, "centre_eV": -10.12, "lower_mark_eV": -12.3, "upper_mark_eV": -2.8}, "Sb 5p": {"electrons_per_atom": 3.2, "centre_eV": -4.38, "lower_mark_eV": -7.5, "upper_mark_eV": -1.0}, "As 4s": {"electrons_per_atom": 1.6, "centre_eV": -11.81, "lower_mark_eV": -12.9, "upper_mark_eV": -4.4}, "As 4p": {"electrons_per_atom": 3.5, "centre_eV": -4.48, "lower_mark_eV": -6.7, "upper_mark_eV": -0.9}}, "states_at_the_fermi_level_per_eV_per_atom": 0.29, "mean_states_per_eV_per_atom_in_ranges_from_the_fermi_level": {"−1.5 to 0 eV": 0.54, "−0.3 to 0 eV": 0.31, "0 to 0.3 eV": 0.36, "0 to 1.5 eV": 0.39}, "shares_at_the_fermi_level_percent": {"Pt 5d": 30, "As 4p": 26, "La 5d": 20, "Sb 5p": 6, "La 4f": 5, "As 4s": 4, "Sb 5s": 1, "the rest": 9}, "states_at_the_fermi_level_per_eV_per_atom_of_its_element": {"La 5d": 0.28, "La 4f": 0.072, "Pt 5d": 0.21, "Sb 5s": 0.033, "Sb 5p": 0.17, "As 4s": 0.035, "As 4p": 0.24}}, "structure": {"cell": {"a": 4.539, "c": 10.037}, "sites": [["La", "2g", 0, 0.5, 0.2364], ["Pt", "1a", 0, 0, 0], ["Pt", "1b", 0.5, 0.5, 0], ["Pt", "2g", 0, 0.5, 0.6298], ["Sb", "1c", 0.5, 0.5, 0.5], ["As", "1d", 0, 0, 0.5], ["As", "2g", 0, 0.5, 0.875]], "relaxed_in": "r²SCAN", "starting_structure": "a calculated one from the Alexandria database"}, "ground_state": {"method": "r²SCAN", "program": "our DFT code", "energy_above_hull_meV_per_atom": 116, "magnetic_order": "none"}, "notes_on_the_results": {"notes": ["Part of La 5d lies far down, among the s bands, which pull its lower mark down to −8.8 eV, so that isn't given as a value.", "Within 1.5 eV of the Fermi level the density of states, per eV and atom and averaged over about 0.1 eV, is highest (0.80) at the upper end of that range. Within 1.5 eV of the Fermi level it is lowest (0.29) at the Fermi level."]}, "run_times": {"this_property": ["Our DFT code, r²SCAN single point with density of states (10 atoms, 256 k-points, 1,575-point k-mesh for the density of states): 50 s on 16 vCPUs (Intel Xeon)."]}}